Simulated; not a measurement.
{"property": "adsorption energy", "adsorbate": "SiMe4", "adsorbate_name": "tetramethylsilane", "adsorbate_formula": "C4H12Si", "surface": "bare Ru(0001)", "series": ["Adsorption of trimethylsilyl compounds, Me3SiX, on bare Ru(0001), changing the group X", "Adsorption of the methylchlorosilanes on bare Ru(0001), changing the number of Cl", "Adsorption of the methylsilanes on bare Ru(0001), changing the number of methyl groups", "Adsorption of the compounds SiX4 on bare Ru(0001), changing the ligands", "Adsorption of SiMe4 on the close-packed faces of bare metals, changing the metal", "Adsorption of SiMe4 on the metals, nitrides and oxides that meet in selective deposition, changing the surface", "Adsorption of SiMe4 on Ru(0001), changing how the surface is ended"], "definition": "The energy of the slab with one adsorbate, less those of the relaxed clean slab and the free adsorbate, so that a negative one means binding. It has no zero-point, thermal or spin–orbit term.", "method": "Plane-wave PAW DFT, with a dipole correction and Gaussian smearing of 0.2 eV, extrapolated to none. r²SCAN+rVV10 relaxed the slabs at a cutoff of 570 eV with a shifted 2×2 mesh, and their energies are single points with a shifted 3×3 mesh. rev-vdW-DF2 and vdW-DF2 each relaxed the lowest structure and its references again, with no search of its own (so a looser form may be lower in it) and with the slab scaled to its own lattice, at 510 eV (570 for vdW-DF2). The free adsorbate is in a box, at Γ with 0.01 eV of smearing, relaxed from a conformer that the learned potential OrbMol chose. The DFT code's cutoffs are the middle of a smooth edge, and its single points have its search for lower electronic states. The slab's runs have no spin.", "slab": "The slab was cut from the bulk crystal, with 4 atomic layers. The lowest 2 are held at the bulk's places. Its cell has 64 Ru, and one adsorbate on one side, which is 0.99 per nm².", "search": "The learned potential PET-MAD with D3 and another learned potential proposed poses from 240 starts and 48 further moves. DFT took a few steps in 10 trials, and went on to relax 4. The search was for the whole molecule, and didn't look for its reactions, whose products may lie much lower. Starts were put in contact, so a barrier may lie between the gas and a structure here.", "known_errors": "Against 16 measured energies of NH₃ and small organic molecules on Cu, Ag, Au and Pt, r²SCAN+rVV10 failed our check. It missed them by 0.22 eV on average (31% of their mean), always binding too strongly, and changes between like cases by 0.22 eV (42%). The other methods' errors in the energies were 11% in rev-vdW-DF2, 34% in vdW-DF2 and 55% in RPBE (4 cases). None of those adsorbates had Si. Against the RPA on its own structures, on Cu, Ru, Mo and TiN, r²SCAN+rVV10 bound molecules more strongly by 0.42 eV on average (44%, in 38 cases), and atoms and radicals by 0.45 eV (12%, in 17). rev-vdW-DF2 did so by 21% and 13%. In 70 random cases, two searches that were at least as thorough as this one differed by over 0.05 eV in five (by up to 1.2 eV, or about 50%), and in a sixth only one of them found a minimum with the molecule whole. So a lower structure is missed in a few per cent or more. In 25 cases, 1.3 to 2 times the area moved the energy by 0.02 eV on average (1%), and 0.19 at most. On ten metallic faces two more held layers moved CO's and O's energies by 0.06 eV on average (2%), and by 0.13 at most.", "adsorption_energy_eV": {"r²SCAN+rVV10": -0.62, "rev-vdW-DF2": -0.46, "vdW-DF2": -0.38}, "agreement": "The 3 functionals agree on the sign. They span 0.24 eV, or 39% of r²SCAN+rVV10's value.", "log10_of_the_desorption_rate_per_s": {"about": "Only an estimate, which takes the binding energy for the barrier. Its prefactor of 1e16 per second is assumed, and could be off by two or three powers of ten. Each 0.1 eV of error in the energy is about another, and r²SCAN+rVV10 mostly binds too strongly, so the true rate is probably higher, and may lie outside the range. A reaction may come first.", "150 °C": {"r²SCAN+rVV10": 9, "range_over_the_functionals": [9, 11]}, "300 °C": {"r²SCAN+rVV10": 11, "range_over_the_functionals": [11, 13]}}, "in_r²SCAN+rVV10": {"geometry": {"about": "A bond here is a distance within 0.4 Å of the sum of two covalent radii, or 0.3 Å with H, and a partial one within about 0.7 Å.", "binding": "Its H is near enough to the surface's Ru for a long or partial bond.", "bonds_to_the_surface": {"adsorbate H (which had bonds to 1 C) to surface Ru": {"ang": [2.1], "bond_index_ICOBI": [0.05]}}, "height_of_its_lowest_C_over_the_outermost_Ru_ang": 2.9, "its_most_changed_bonds_free_and_adsorbed_ang": {"C–H": [[1.092, 1.121], [1.093, 1.121], [1.092, 1.096], [1.092, 1.095]]}, "largest_move_in_the_slab_but_for_H_ang": {"Ru": 0.04}, "shortest_distance_to_its_periodic_images_ang": 5.86}, "parts_of_the_energy_eV": {"straining_the_slab": 0.05, "straining_the_adsorbate": 0.1, "between_its_periodic_images_without_the_slab": 0.0, "joining_the_two_in_those_shapes": -0.77}, "rVV10's_term_within_the_whole_eV": -0.48, "bader_charges_e": {"net_on_the_adsorbate's_atoms": 0.01, "at_its_closest_bonds_before_and_after": {"adsorbate H (which had bonds to 1 C)": [0.0, -0.04], "surface Ru": [-0.06, -0.01]}}, "dipole_of_the_free_adsorbate_debye": 0.0, "work_function_clean_and_covered_eV": [5.15, 4.2], "d_band_centre_of_the_clean_site_from_the_fermi_level_eV": {"Ru": -1.59}, "other_relaxed_structures": [{"binding": "1 of its H is bonded to 1 Ru of the surface.", "closest_bonds": ["adsorbate H (which had bonds to 1 C) to surface Ru, 2.00 Å"], "energy_from_the_same_zero_eV": -0.62}], "structure": {"about": "In Å, from the slab's nearest atom, with z along the outward normal.", "cell_ang": [[10.788, 0.0, 0.0], [-5.394, 9.343, 0.0], [0.0, 0.0, 27.0]], "adsorbate": ["Si -1.37 -0.38 3.92", "C -1.38 -2.22 4.22", "H -1.38 -2.76 3.27", "H -2.27 -2.53 4.78", "H -0.50 -2.54 4.78", "C -2.86 0.08 2.87", "H -3.84 -0.07 3.33", "H -2.79 1.12 2.52", "H -2.83 -0.63 2.00", "C -1.37 0.60 5.51", "H -2.25 0.37 6.11", "H -1.36 1.67 5.31", "H -0.49 0.36 6.11", "C 0.12 0.07 2.86", "H 0.08 -0.64 2.00", "H 1.10 -0.10 3.32", "H 0.07 1.11 2.52"], "nearest_atoms_of_the_slab": ["Ru 0.00 0.00 0.00", "Ru -2.74 0.00 0.00", "Ru 1.34 -2.36 -0.04", "Ru -4.07 -2.36 -0.04", "Ru -1.37 -2.38 -0.04", "Ru -4.07 2.35 -0.04", "Ru 1.34 2.35 -0.04", "Ru -1.37 2.37 -0.04", "Ru -5.44 0.00 -0.04", "Ru 2.70 0.00 -0.04"]}}, "as_the_other_functionals_relaxed_it": {"rev-vdW-DF2": {"lattice_longer_by_percent": 0.5, "binding": "1 of its H is bonded to 1 Ru of the surface.", "bond_from_its_H_to_Ru_ang": 2.01}, "vdW-DF2": {"lattice_longer_by_percent": 3.6, "binding": "No atom of it is within bonding distance of the surface, and it has no ordinary hydrogen bond.", "distance_from_its_H_to_Ru_ang": 2.74}}, "orbital_levels_from_the_vacuum_eV": {"about": "An empty level within 1.2 eV of the vacuum is left out.", "r²SCAN+rVV10": {"free_adsorbate": {"highest_filled": -7.26}}}, "runs_below": "They are those on the slab with its adsorbate, and any that ran out of memory. The references' had like inputs, and are left out with their warnings. The first steps were stopped after six on purpose, which the DFT code can call a failure.", "run_times": ["relaxations with a learned potential, and not DFT (81 atoms): 35 s on one shared H100.", "search for poses with the learned potential PET-MAD-S 1.6.0 and D3 (81 atoms): 1,104 s on 16 vCPUs (AMD EPYC).", "r²SCAN+rVV10 first steps from several poses in the DFT code, 3 runs (81 atoms): 658 to 1,247 s each on 8 vCPUs (AMD EPYC).", "r²SCAN+rVV10 relaxation, 4 runs (81 atoms): 131 to 922 s each on 8 vCPUs (AMD EPYC, Intel Xeon).", "r²SCAN+rVV10 single point, 2 runs (81 atoms): 290 to 846 s each on 8 vCPUs (AMD EPYC).", "rev-vdW-DF2 relaxation (81 atoms): 889 s on 8 vCPUs (AMD EPYC).", "rev-vdW-DF2 single point (81 atoms): 256 s on 8 vCPUs (Intel Xeon).", "vdW-DF2 relaxation (81 atoms): 633 s on 8 vCPUs (AMD EPYC).", "vdW-DF2 single point (81 atoms): 130 s on 8 vCPUs (AMD EPYC)."]}